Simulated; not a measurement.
{"formula": "Ag2BiScS4", "space_group": "P2/m", "property": "large polarons", "method": {"name": "r²SCAN, by Fröhlich's model and Feynman's solution of it, from the band masses, the Born charges and the vibrations at Γ", "program": "dft", "known_error": "In our tests on six simple semiconductors and halides, the electrons' coupling lay within 20% of the value that follows from measurements in five (listed by Devreese, arXiv:cond-mat/0004497) and was half of it in CuCl (whose measured phonon we took from memory), and holes, edges of d or f bands and compounds of Pb, Bi or Po weren't tested."}, "notes": ["Spin–orbit coupling is left out. Where an edge is made of the levels of Bi, other than s levels, it can change that carrier's mass severalfold, and the other values change with the mass.", "Masses are in electron masses, at the polar phonons' energy from each band edge, and α is the Fröhlich coupling. The model leaves out short-range forces, which can trap a carrier whatever its α.", "Here k is in the reciprocal vectors of the cell that is given.", "The remaining notes are on the crystal's structure and ground state.", "r²SCAN puts Cu's and Ag's filled d levels too high, so such a compound's gap is typically 0.6 to 1.1 eV too narrow, and can close.", "With spin–orbit coupling a gap in r²SCAN is usually too narrow, so it needn't be nearer the real one than the gap without."], "caution": "Some of these results are doubtful; see the notes after them.", "structure": {"cell": {"a": 6.721, "b": 3.889, "c": 6.847, "beta": 110.7}, "sites": [["Ag", "1a", 0, 0, 0], ["Ag", "1f", 0, 0.5, 0.5], ["Bi", "1e", 0.5, 0.5, 0], ["Sc", "1g", 0.5, 0, 0.5], ["S", "2m", 0.2563, 0, 0.7275], ["S", "2n", 0.2668, 0.5, 0.2661]], "relaxed_in": "r²SCAN", "starting_structure": "a calculated one from the Alexandria database"}, "values": {"electron_frohlich_coupling": null, "electron_polaron_binding_meV": null, "electron_polaron_mass_m_e": null, "hole_frohlich_coupling": null, "hole_polaron_binding_meV": null, "hole_polaron_mass_m_e": null, "mean_longitudinal_polar_phonon_meV": null}, "ground_state": {"method": "r²SCAN", "program": "dft", "energy_above_hull_meV_per_atom": 39, "magnetic_order": "none"}, "notes_on_the_results": {"notes": ["A polar vibration is so soft that the coupling depends on small errors in the forces. The lowest polar one lies at 24 cm⁻¹, and its kinetic energy is 66% Ag, 14% S and 14% Bi. Adding (2.5 meV)² to the square of each vibration's energy changes the coupling by more than our limit of 8%.", "ε∞ is 11.04 and ε₀ is 59.0, and 1/ε∞ − 1/ε₀, as a mean over directions, is 0.0723. The longitudinal polar modes that screen most lie between 7 and 37 meV. One mean stands for them only roughly. Of all this, only ε∞ counts as a value.", "Electrons, at the zone-boundary point k = (0.5, 0.5, 0): the conductivity mass is 0.24, and α uses ⟨√m⟩² = 0.25. Summed over the polar modes, α is 0.91, and with a mean phonon of 24 meV the length √(ħ/2mω) is 25.7 Å. The polaron is bound by 21.7 meV, and its mass is 0.29. None of these numbers for the electrons counts as a value, since they rest on that soft vibration, and since in r²SCAN another valley at the zone-boundary point k = (0, 0, 0.5), or a flat stretch of the band, lies within 0.05 eV of their edge, and the model leaves that out.", "Holes, at the zone-boundary point k = (0, 0.5, 0): the conductivity mass is 0.25, and α uses ⟨√m⟩² = 0.31. Summed over the polar modes, α is 1.01, and with a mean phonon of 23 meV the length √(ħ/2mω) is 23.0 Å. The polaron is bound by 24.0 meV, and its mass is 0.31. With the band's anisotropy, the coupling is taken to add to the polaron's mass as α = 1.32 would in a round band. By direction and band, the masses run from about 0.11 to 0.68 or more, so one mass stands for them only roughly. None of these numbers for the holes counts as a value, since they rest on that soft vibration.", "With so narrow a calculated gap, ε∞ and a light band's mass can be far off, and the polarons' values with them."]}, "run_times": {"this_property": ["r²SCAN DFPT Γ-point phonons, permittivity and Born charges with their ground state (8 atoms, 96 k-points, 432-point k-mesh for the density and further k-points of its own for the field's response): 2.3 min on 16 vCPUs (Intel Xeon).", "r²SCAN DFPT Γ-point phonons with their ground state (8 atoms, 336 k-points): 72 s on 16 vCPUs (Intel Xeon).", "r²SCAN single point with band energies, 7 runs (8 atoms, 54 k-points): from 6 s (bands at 10 k-points) to 13 s (bands at 17 k-points) on 4 vCPUs (Intel Xeon), summing to 70 s.", "Together these used 61 vCPU-minutes."]}}